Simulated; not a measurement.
{"formula": "Sn2BiAs", "space_group": "R-3m", "property": "Bader charges", "method": {"name": "r²SCAN+rVV10, with Bader's analysis of the density", "program": "our DFT code", "known_error": "In our tests on over 100 crystals, our DFT code's and VASP's mean charges of an element differed by 0.01 e in the median, and by about 0.3 e at most, in perchlorates, where our DFT code's match a calculation with all the electrons."}, "notes": ["A Bader charge is not an oxidation state: in a salt it's usually smaller, and in an alloy it also counts how the atoms share the space.", "Our own script averages the atoms' charges, and gives any maximum of the density on a bond between two like atoms of a non-metal or metalloid to those atoms.", "Electrons between the atoms, as in an electride, count as an atom's unless the density has a maximum there.", "The values leave out spin–orbit coupling."], "structure": {"cell": {"a": 4.21, "c": 21.19}, "sites": [["Sn", "6c", 0, 0, 0.2413], ["Bi", "3a", 0, 0, 0], ["As", "3b", 0, 0, 0.5]], "relaxed_in": "r²SCAN+rVV10", "starting_structure": "a calculated one from the Alexandria database"}, "values": {"mean_charges_e": {"Sn": 0.46, "Bi": -0.23, "As": -0.69}, "mean_basin_volumes_Å3": {"Sn": 24.8, "Bi": 32.6, "As": 26.2}}, "ground_state": {"method": "r²SCAN+rVV10", "program": "our DFT code", "energy_above_hull_meV_per_atom": 80, "magnetic_order": "none"}, "run_times": {"this_property": ["Our DFT code, r²SCAN+rVV10 single point with Bader charges (4 atoms, 2,048 k-points): 42 s on 4 vCPUs (Intel Xeon)."]}}